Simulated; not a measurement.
{"formula": "La2RhIr3Si4", "space_group": "P-4m2", "property": "electric field gradients and quadrupole couplings", "method": {"name": "r²SCAN", "program": "dft", "known_error": "These runs use's own PAW data, which differ from the ground state's."}, "notes": ["The gradients are for atoms at rest. Vzz is the tensor's principal value of largest size. A coupling is the size of eQVzz/h, for the isotope's tabulated quadrupole moment Q (Stone, IAEA, INDC(NDS)-0833, 2021). A site's number counts its element's sites in the structure's order.", "Spin–orbit coupling is left out, which can move the gradients at and beside Ir. In our tests it moved some heavy elements' by next to nothing, and Bi's in Bi₂Se₃ by over half."], "caution": "Some of these results are doubtful; see the notes after them.", "values": {"sites": {"La": {"Vzz_1e21_V_per_m2": 6.11, "asymmetry": 0.24, "isotope": "139La", "quadrupole_coupling_size_MHz": 30.4, "highest_NQR_line_MHz": 6.49}, "Rh": {"Vzz_1e21_V_per_m2": 1.83, "asymmetry": 0.0}, "Ir1": {"Vzz_1e21_V_per_m2": 8.33, "asymmetry": 0.0, "Vzz_axis": "along c", "isotope": "191Ir", "quadrupole_coupling_size_MHz": 164, "highest_NQR_line_MHz": 82.2}, "Ir2": {"Vzz_1e21_V_per_m2": -3.6, "asymmetry": 0.59, "Vzz_axis": "along c (towards a neighbouring Si)", "isotope": "191Ir", "quadrupole_coupling_size_MHz": 71.0, "highest_NQR_line_MHz": 37.5}, "Si1": {"Vzz_1e21_V_per_m2": -2.49, "asymmetry": 0.0}, "Si2": {"Vzz_1e21_V_per_m2": -2.49, "asymmetry": 0.0}, "Si3": {"Vzz_1e21_V_per_m2": -1.8, "asymmetry": 0.41}}}, "structure": {"cell": {"a": 4.209, "c": 9.936}, "sites": [["La", "2g", 0, 0.5, 0.2562], ["Rh", "1a", 0, 0, 0], ["Ir", "1b", 0.5, 0.5, 0], ["Ir", "2g", 0, 0.5, 0.6264], ["Si", "1c", 0.5, 0.5, 0.5], ["Si", "1d", 0, 0, 0.5], ["Si", "2g", 0, 0.5, 0.8734]], "relaxed_in": "r²SCAN", "starting_structure": "a calculated one from the Alexandria database"}, "ground_state": {"method": "r²SCAN", "program": "dft", "energy_above_hull_meV_per_atom": 21, "magnetic_order": "none"}, "notes_on_the_results": {"notes": ["By Löwdin's projections in the DFT code, Ir1's d orbitals hold 8.07 electrons, and dxy + dx²−y² − (dxz + dyz)/2 − dz² is −0.19, with z along the axis of Vzz; Ir2's d orbitals hold 8.10 electrons, and dxy + dx²−y² − (dxz + dyz)/2 − dz² is −0.04, with z along the axis of Vzz. These counts move charge from anions to cations, so they compare only between sites with like neighbours, and to about 0.03 electron. A positive imbalance makes Vzz more positive, but uneven p orbitals, which aren't counted, often outweigh it.", "The gradient at Ir1 and Ir2 is less sure than the known error says.", "At La, Rh, Si1, Si2 and Si3, a coarser mesh of k-points may change the gradient by up to a quarter, or by 0.04 × 10²¹ V/m² where it is small.", "The remaining notes are on the crystal's structure and ground state.", "Another structure of this formula, one built by analogy with a form of Nd₂Ru₃RhSi₄, in space group P-4m2 too but with its atoms arranged differently, lies 21 meV per atom below the crystal."]}, "run_times": {"this_property": ["r²SCAN single point with electric field gradients (10 atoms, 2,250 k-points): 3.0 min on 4 vCPUs (Intel Xeon).", "r²SCAN single point with electric field gradients on a coarser k-mesh as a check (10 atoms, 1,024 k-points): 86 s on 4 vCPUs (Intel Xeon).", "r²SCAN single point (10 atoms, 486 k-points): 29 s on 4 vCPUs (AMD EPYC).", "Together these used 20 vCPU-minutes."]}}